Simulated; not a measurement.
{"formula": "YTi3Fe8", "space_group": "R3m", "property": "orbital make-up of the electronic states", "method": {"name": "r²SCAN, with Löwdin's projections of the states", "program": "our DFT code", "known_error": "In our tests on 61 crystals, our DFT code and VASP agreed within 0.05 eV on a centre and 1 point on a share nine times in ten, but another choice of orbitals often changes a share by 10 to 60% of itself, and typically moves a centre by 0.1 eV, or by 0.3 for an early metal's d and 0.7 for a metal's p."}, "notes": ["Our DFT code projects the states on free atoms' orbitals, made orthogonal by Löwdin's method, and our own script averages over energy, so counts and shares are approximate.", "A shell's centre is the mean energy of the middle 80% of its filled states, over all its element's atoms, and its marks are the means around their 10% and 90% points. Its count includes its share of the bonds, so a formally empty shell has one too.", "Energies are from the Fermi level, and states are counted down to −12 eV, or −17 for Y 4d and Ti 3d. A shell may have gaps between its marks, so its centre is a mean and needn't be a level. Weight in a distant band can pull a mark far out, and the centre too.", "Densities of states are of both spins, and are converged to about 5%, except beside narrow peaks and in dips. Those at the Fermi level are averaged over about 0.1 eV, so beside a steep edge they take in its tail.", "The rest of the states lies in shells that aren't named, such as most elements' outer s, or in no orbital, as between the atoms. Most metals' empty p shells aren't projected on, so their neighbours' counts and shares take in part of that weight.", "The d shell of Y is wide enough to take in part of the neighbours' states, so its weight in the filled states and at the Fermi level can be too high.", "The remaining notes are on the crystal's structure and ground state.", "r²SCAN puts the magnetic metals Cr, Fe and Co too low in energy beside many of their compounds, so one that has been made can seem unstable, most of all where that element is among its competing phases.", "r²SCAN can give a metal moments that are too large, or that the real one lacks, and can choose the wrong order."], "structure": {"cell": {"a": 4.93, "c": 24.215}, "sites": [["Y", "3a", 0, 0, 0], ["Ti", "3a", 0, 0, 0.1273], ["Ti", "3a", 0, 0, 0.4995], ["Ti", "3a", 0, 0, 0.621], ["Fe", "3a", 0, 0, 0.3121], ["Fe", "3a", 0, 0, 0.8128], ["Fe", "9b", 0.1657, 0.8343, 0.3986], ["Fe", "9b", 0.1678, 0.8322, 0.8934]], "relaxed_in": "r²SCAN", "starting_structure": "a guess, made by putting other elements into a known structure and scaling its cell"}, "values": {"filled_shells": {"Y 4d": {"electrons_per_atom": 2.6, "centre_eV": -2.42, "lower_mark_eV": -4.6, "upper_mark_eV": -0.8}, "Ti 3d": {"electrons_per_atom": 2.9, "centre_eV": -1.96, "lower_mark_eV": -3.9, "upper_mark_eV": -0.8}, "Fe 3d": {"electrons_per_atom": 6.8, "centre_eV": -2.61, "lower_mark_eV": -4.3, "upper_mark_eV": -1.0}}, "states_at_the_fermi_level_per_eV_per_atom": 0.57, "mean_states_per_eV_per_atom_in_ranges_from_the_fermi_level": {"−1.5 to 0 eV": 1.09, "−0.3 to 0 eV": 0.43, "0 to 0.3 eV": 0.66, "0 to 1.5 eV": 1.08}, "shares_at_the_fermi_level_percent": {"Fe 3d": 51, "Ti 3d": 25, "Y 4d": 5, "the rest": 20}, "states_at_the_fermi_level_per_eV_per_atom_of_its_element": {"Y 4d": 0.31, "Ti 3d": 0.56, "Fe 3d": 0.43}}, "ground_state": {"method": "r²SCAN", "program": "our DFT code", "energy_above_hull_meV_per_atom": 29, "magnetic_order": "ferrimagnetic"}, "notes_on_the_results": {"notes": ["Within 1.5 eV of the Fermi level the density of states, per eV and atom and averaged over about 0.1 eV, is highest (2.07) at −1.30 eV. It stays above half of that from −1.98 to −0.73 eV, which reaches beyond those 1.5 eV. Within 1.5 eV of the Fermi level it is lowest (0.23) at −0.40 eV."]}, "run_times": {"this_property": ["Our DFT code, r²SCAN single point with density of states (12 atoms, 9×9×9 k-mesh, 16×16×16 k-mesh for the density of states, spin-polarised): 3.2 min on 16 vCPUs (AMD EPYC)."]}}